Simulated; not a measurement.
{"material": "amorphous Zr₀.₇Al₀.₃O₁.₈₅ on GaN", "family": "amorphous insulators on GaN and silicon carbide", "design": {"channel": "GaN", "host": "Zr", "guest": "Al", "share": 0.3, "nitrogen": 0}, "what": "one cell of amorphous Zr₀.₇Al₀.₃O₁.₈₅", "formula": "Al12Zr28O74", "method": "Quenched from the melt with the learned potential PET-MAD, which also gave the vibrations, and relaxed with its cell in r²SCAN (our DFT code). The gap with vibrations is from one snapshot, so its difference from the gap at rest is noisy. A gap is at Γ. It passes over one filled level for every 20 anions, and up to as many empty ones that are spread over fewer than ten atoms. The optical permittivity is from r²SCAN in VASP.", "check_against_measurements": {"summary": "Barriers for holes were compared with 18 photoemission values from three groups, mostly of simple oxides on GaN. A change of insulator within one group's values was 0.63 eV off, against 1.03 eV for predicting no change, but among the metal oxides alone it was hardly better than predicting no change. Barriers for electrons failed the same check (1.6 eV off, no better than no change), and oxynitrides, the interface's own dipole and the other properties are unchecked.", "properties": {"barrier for holes": {"bar": "missed, with an error in a change of 0.63 eV, where 0.5 was allowed and predicting no change gives 1.03", "least_change_taken_as_resolved": "0.65 eV"}}, "failed": {"barrier for electrons": "an error in a change of 1.63 eV, against a bar of 0.50 and 1.60 for predicting no change"}}, "caveats": ["The hybrid's gaps of these glasses can miss those of real films by about 2 eV either way. Silica's is 9.9 eV against a measured 8.9 (Afanas'ev and Stesmans, 2000), and MgO's barriers on GaN are 2.3 eV for holes and 0.1 for electrons, against a measured 1.2 and 2.8 (Supardan and colleagues, 2019)."], "caution": "Some of these results are doubtful; see the notes after them.", "quench_ps": 14.1, "partly_crystallised": false, "density_g_cm3": 4.883, "optical_permittivity_zz": 4.206, "gap_ev": {"r2scan": 4.314, "hse06": 5.441, "dielectric_dependent_pbe0": 6.09, "dielectric_dependent_pbe0_with_vibrations": 5.846}, "cations": {"Al": {"anions_around": 4.667, "median_bond_angstrom": 1.823}, "Zr": {"anions_around": 6.607, "median_bond_angstrom": 2.135}}, "largest_force_left_ev_angstrom": 0.05, "structure_from_learned_potential": {"lattice_angstrom": [[11.359, 0.0, 0.0], [0.0, 11.359, 0.0], [0.0, 0.0, 11.359]], "sites_fractional": [["Al", 0.1936, 0.582, 0.8146], ["O", 0.1713, 0.0528, 0.4162], ["O", 0.7652, 0.269, 0.1502], ["O", 0.8097, 0.5734, 0.7588], ["O", 0.1993, 0.6537, 0.5347], ["O", 0.1674, 0.223, 0.9], ["Al", 0.3776, 0.7653, 0.8617], ["Al", 0.4818, 0.3995, 0.5102], ["O", 0.1493, 0.4936, 0.3515], ["Zr", 0.6116, 0.9919, 0.348], ["O", 0.4649, 0.6335, 0.8634], ["O", 0.4062, 0.8391, 0.7192], ["Zr", 0.471, 0.4632, 0.8031], ["Zr", 0.7404, 0.763, 0.7847], ["O", 0.9415, 0.7638, 0.4069], ["O", 0.2927, 0.4942, 0.9125], ["O", 0.2495, 0.113, 0.663], ["Zr", 0.0005, 0.8927, 0.9217], ["O", 0.323, 0.3041, 0.1036], ["O", 0.3906, 0.3063, 0.8127], ["Zr", 0.4054, 0.5705, 0.0523], ["Al", 0.7244, 0.2458, 0.8187], ["O", 0.5453, 0.6453, 0.4322], ["O", 0.4767, 0.0746, 0.7576], ["Al", 0.3834, 0.16, 0.1314], ["Zr", 0.6794, 0.3845, 0.0174], ["O", 0.6367, 0.4285, 0.1839], ["O", 0.127, 0.9846, 0.8404], ["O", 0.4086, 0.0678, 0.4403], ["O", 0.4234, 0.5128, 0.2269], ["O", 0.3848, 0.8358, 0.4969], ["O", 0.4513, 0.8701, 0.9685], ["O", 0.1356, 0.314, 0.5309], ["O", 0.2466, 0.2497, 0.3254], ["Zr", 0.5438, 0.1154, 0.5907], ["Zr", 0.2788, 0.4136, 0.2628], ["O", 0.1101, 0.3329, 0.1624], ["O", 0.0107, 0.5391, 0.4994], ["O", 0.2774, 0.0619, 0.1974], ["Zr", 0.2021, 0.4755, 0.5577], ["Zr", 0.7118, 0.7838, 0.1053], ["O", 0.0989, 0.6123, 0.9542], ["Zr", 0.5829, 0.5681, 0.2825], ["O", 0.72, 0.86, 0.3505], ["O", 0.542, 0.4867, 0.6257], ["O", 0.4079, 0.1064, 0.9857], ["Zr", 0.0196, 0.9431, 0.441], ["Al", 0.0129, 0.8427, 0.1723], ["O", 0.1092, 0.9116, 0.6075], ["O", 0.513, 0.4482, 0.9875], ["Al", 0.1708, 0.6873, 0.0787], ["Zr", 0.852, 0.1825, 0.597], ["Zr", 0.9817, 0.2004, 0.8706], ["Zr", 0.9086, 0.6208, 0.6227], ["O", 0.8291, 0.2601, 0.9579], ["Zr", 0.2771, 0.1869, 0.4894], ["O", 0.9126, 0.4374, 0.264], ["O", 0.6911, 0.1677, 0.6834], ["Zr", 0.7881, 0.0989, 0.07], ["Zr", 0.0934, 0.6647, 0.3781], ["Al", 0.508, 0.8343, 0.6003], ["O", 0.9964, 0.2074, 0.3438], ["Zr", 0.1107, 0.1433, 0.2347], ["O", 0.8663, 0.7821, 0.6546], ["O", 0.8929, 0.0351, 0.508], ["O", 0.3425, 0.435, 0.4512], ["O", 0.8799, 0.8571, 0.0967], ["O", 0.6443, 0.1591, 0.4429], ["O", 0.8266, 0.4861, 0.0218], ["O", 0.8667, 0.2804, 0.7541], ["O", 0.7203, 0.0834, 0.2407], ["O", 0.6685, 0.9519, 0.0528], ["O", 0.6415, 0.3753, 0.8335], ["O", 0.3117, 0.7202, 0.01], ["O", 0.6542, 0.1565, 0.9426], ["O", 0.6099, 0.7258, 0.6535], ["Zr", 0.252, 0.8005, 0.6111], ["O", 0.0284, 0.9678, 0.2597], ["O", 0.1692, 0.8255, 0.4062], ["Zr", 0.3285, 0.155, 0.8305], ["Zr", 0.9897, 0.3713, 0.4044], ["O", 0.0183, 0.3861, 0.9482], ["O", 0.2963, 0.8032, 0.2141], ["O", 0.236, 0.7284, 0.7835], ["O", 0.5883, 0.9511, 0.5392], ["O", 0.2324, 0.5345, 0.1234], ["O", 0.0022, 0.1319, 0.6982], ["O", 0.7413, 0.6612, 0.2465], ["O", 0.9766, 0.1617, 0.0977], ["O", 0.9207, 0.7462, 0.8716], ["O", 0.6679, 0.9167, 0.8024], ["O", 0.1084, 0.8423, 0.0485], ["Al", 0.1199, 0.036, 0.6968], ["Zr", 0.9317, 0.3484, 0.1159], ["O", 0.437, 0.2603, 0.5647], ["O", 0.0505, 0.5523, 0.7402], ["O", 0.7673, 0.6173, 0.4983], ["O", 0.5856, 0.4057, 0.3973], ["Zr", 0.9366, 0.5613, 0.8943], ["O", 0.5265, 0.7003, 0.1366], ["Zr", 0.3117, 0.9306, 0.3378], ["Al", 0.6211, 0.6051, 0.558], ["Zr", 0.559, 0.0032, 0.9095], ["Al", 0.7882, 0.7265, 0.3827], ["O", 0.4824, 0.9237, 0.2399], ["O", 0.292, 0.5028, 0.7018], ["O", 0.8548, 0.3267, 0.5047], ["O", 0.7109, 0.709, 0.9562], ["Al", 0.4201, 0.8239, 0.1216], ["O", 0.8975, 0.04, 0.9197], ["O", 0.065, 0.6973, 0.2037], ["Zr", 0.6449, 0.266, 0.2892], ["Zr", 0.1949, 0.3739, 0.0002], ["O", 0.5063, 0.1978, 0.219]]}, "structure_after_r2scan": {"lattice_angstrom": [[11.323, -0.165, -0.624], [-0.165, 11.098, 0.355], [-0.624, 0.355, 11.04]], "sites_fractional": [["Al", 0.1678, 0.6416, 0.8464], ["O", 0.1185, 0.0876, 0.4211], ["O", 0.797, 0.2787, 0.1595], ["O", 0.8041, 0.5755, 0.7373], ["O", 0.165, 0.6797, 0.5418], ["O", 0.1504, 0.2452, 0.8863], ["Al", 0.3918, 0.7833, 0.8515], ["Al", 0.5013, 0.3493, 0.5219], ["O", 0.2011, 0.5326, 0.3722], ["Zr", 0.6247, 0.9794, 0.3421], ["O", 0.4693, 0.6449, 0.8757], ["O", 0.4243, 0.8588, 0.7018], ["Zr", 0.4852, 0.4914, 0.7816], ["Zr", 0.7234, 0.7875, 0.7568], ["O", 0.9347, 0.7536, 0.4315], ["O", 0.2584, 0.5145, 0.8927], ["O", 0.2219, 0.1198, 0.6776], ["Zr", 0.0092, 0.8842, 0.9322], ["O", 0.3241, 0.3091, 0.105], ["O", 0.3747, 0.3365, 0.7694], ["Zr", 0.4087, 0.5621, 0.0406], ["Al", 0.7349, 0.2917, 0.7779], ["O", 0.601, 0.6555, 0.4452], ["O", 0.4547, 0.0859, 0.7789], ["Al", 0.3848, 0.1615, 0.1462], ["Zr", 0.6736, 0.363, 0.0173], ["O", 0.6413, 0.41, 0.19], ["O", 0.1275, 0.9793, 0.8502], ["O", 0.3364, 0.9983, 0.4964], ["O", 0.4353, 0.5064, 0.2307], ["O", 0.3706, 0.7707, 0.4653], ["O", 0.4658, 0.8792, 0.9705], ["O", 0.1406, 0.3207, 0.5338], ["O", 0.2633, 0.2413, 0.3285], ["Zr", 0.5242, 0.0338, 0.6229], ["Zr", 0.2864, 0.4198, 0.2751], ["O", 0.1272, 0.3575, 0.1754], ["O", 0.0257, 0.5198, 0.5295], ["O", 0.2713, 0.0602, 0.2068], ["Zr", 0.2291, 0.4947, 0.5576], ["Zr", 0.7335, 0.769, 0.1084], ["O", 0.079, 0.6888, 0.9594], ["Zr", 0.6026, 0.5423, 0.2937], ["O", 0.7285, 0.8486, 0.3137], ["O", 0.5775, 0.4471, 0.6224], ["O", 0.4047, 0.1166, 0.9969], ["Zr", 0.9934, 0.9506, 0.4274], ["Al", 0.0361, 0.8525, 0.1921], ["O", 0.0981, 0.9109, 0.5951], ["O", 0.5039, 0.435, 0.9757], ["Al", 0.1902, 0.7083, 0.099], ["Zr", 0.8051, 0.1501, 0.5878], ["Zr", 0.9685, 0.1935, 0.867], ["Zr", 0.9332, 0.649, 0.6177], ["O", 0.8147, 0.2514, 0.9248], ["Zr", 0.2679, 0.1866, 0.5057], ["O", 0.9579, 0.488, 0.299], ["O", 0.6692, 0.17, 0.6969], ["Zr", 0.815, 0.104, 0.0927], ["Zr", 0.0634, 0.6451, 0.3702], ["Al", 0.5163, 0.7484, 0.5327], ["O", 0.9897, 0.259, 0.3098], ["Zr", 0.1096, 0.1592, 0.2391], ["O", 0.7857, 0.767, 0.5843], ["O", 0.865, 0.0161, 0.4976], ["O", 0.3548, 0.396, 0.4747], ["O", 0.9026, 0.8169, 0.0953], ["O", 0.644, 0.1129, 0.4714], ["O", 0.815, 0.4926, 0.0333], ["O", 0.8689, 0.2941, 0.7101], ["O", 0.7434, 0.0886, 0.2603], ["O", 0.6975, 0.9468, 0.0574], ["O", 0.6519, 0.4, 0.8332], ["O", 0.3169, 0.7275, 0.9987], ["O", 0.6407, 0.1722, 0.0146], ["O", 0.5909, 0.6745, 0.6721], ["Zr", 0.2664, 0.8263, 0.5954], ["O", 0.9801, 0.9974, 0.2339], ["O", 0.1345, 0.8474, 0.3434], ["Zr", 0.3171, 0.1826, 0.8326], ["Zr", 0.9732, 0.3652, 0.4459], ["O", 0.008, 0.439, 0.9703], ["O", 0.3097, 0.7673, 0.2091], ["O", 0.2436, 0.758, 0.7724], ["O", 0.5747, 0.8974, 0.5133], ["O", 0.2391, 0.5428, 0.1147], ["O", 0.9648, 0.0996, 0.7049], ["O", 0.7514, 0.6427, 0.2608], ["O", 0.9915, 0.1985, 0.0788], ["O", 0.9104, 0.782, 0.802], ["O", 0.6451, 0.943, 0.7765], ["O", 0.1313, 0.8762, 0.0792], ["Al", 0.0975, 0.0252, 0.6982], ["Zr", 0.9454, 0.3863, 0.1469], ["O", 0.4506, 0.1999, 0.5571], ["O", 0.0376, 0.5841, 0.7647], ["O", 0.798, 0.5622, 0.5033], ["O", 0.5895, 0.3783, 0.403], ["Zr", 0.9053, 0.5933, 0.9023], ["O", 0.5407, 0.6894, 0.1322], ["Zr", 0.3124, 0.9055, 0.3196], ["Al", 0.6811, 0.5689, 0.6004], ["Zr", 0.5594, 0.0297, 0.9319], ["Al", 0.7681, 0.719, 0.414], ["O", 0.4766, 0.9146, 0.2371], ["O", 0.362, 0.5664, 0.6545], ["O", 0.8142, 0.2804, 0.454], ["O", 0.7422, 0.7101, 0.9336], ["Al", 0.4304, 0.8087, 0.1175], ["O", 0.9061, 0.0315, 0.9429], ["O", 0.0704, 0.687, 0.197], ["Zr", 0.6709, 0.2528, 0.3045], ["Zr", 0.1801, 0.3878, 0.9994], ["O", 0.5176, 0.1637, 0.2482]]}, "notes_on_the_results": {"known_limit": "Against 12 measured cases on GaN and SiC, ten of this method's conduction edges were within about 0.8 eV, as often high as low. MgO's was about 3 eV too low, and that of an oxide of Al and Ti 1.5 eV too high. So a change in the barrier for electrons between insulators was no better than predicting none. "}, "run_times": ["r²SCAN and HSE06 on the channel's crystal in our DFT code (4 atoms): 11 s on 16 vCPUs (Intel Xeon).", "melt, quench and vibrations of the glass with PET-MAD, 6 runs (114 atoms): 1,701 to 1,749 s each on 4 vCPUs (AMD EPYC).", "r²SCAN relaxation of the glass in our DFT code, 6 runs (114 atoms): 88 to 669 s each on 16 vCPUs (AMD EPYC).", "levels of the glass in our DFT code, once with HSE06 and twice with dielectric-dependent PBE0, 6 runs (114 atoms): 209 to 320 s each on 16 vCPUs (AMD EPYC).", "melt and quench of the insulator on the channel with PET-MAD, 10 runs (291 atoms): 603 to 2,010 s each on 16 vCPUs (AMD EPYC, Intel Xeon).", "r²SCAN relaxation of the stack in our DFT code, 10 runs (381 atoms): 273 to 712 s each on 16 vCPUs (AMD EPYC)."]}